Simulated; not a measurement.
{"film": "amorphous Ga₂O₃", "guest": "K", "charge": "+1", "method": "Plane-wave PAW DFT in our DFT code, at Γ, in fixed periodic cells with one added atom of the guest. Many starts were proposed by a learned potential, and r²SCAN found every structure here, with a cutoff of 330 eV, coarse grids and a held total spin. Energies are single points at those structures, with a free spin and the program's search for lower electronic states, in r²SCAN, r²SCAN+rVV10 and PBEsol at 570 eV, and in HSE06 and DD-PBE0 at 510 eV. (The cutoffs are smooth, and the program's warnings quote their upper ends, 10% higher.) Another method may prefer another site, spin or path than r²SCAN's. DD-PBE0 is PBE0 with 1/ε∞ of exact exchange, here 0.29. A full shell with a wide gap was tested for a magnetic state only in r²SCAN. There is no spin–orbit coupling, and no thermal or zero-point term. A cell's highest filled and lowest empty Kohn–Sham levels are given where they lie at the guest, shifted for its images, which can put them outside the gap.", "cells": "The film is modelled by 6 periodic cells, with no surface, which were chosen from 8 for a low energy and a wide gap. First the learned potential PET-MAD-S 1.6 quenched them from the melt at a median rate of about 50 K/ps, with springs to keep hot anions from pairing. r²SCAN, in an earlier build of our DFT code, then aged each by keeping whichever of over 100 local disturbances lowered it, and r²SCAN+rVV10 relaxed it to zero stress. This record uses 2 of them.", "check_against_measurements": "This film and charge haven't been checked. In the method's main check, which it missed, singly charged ions' barriers in SiO₂ and As₂Se₃ were about a quarter too low. Six looser comparisons were from 56% too low to 31% too high, and four disputed or doubtful measurements were missed by factors of 2 to 9.", "known_errors": "Cells' barriers scatter by a median 21% of their mean. A missed chain leaves a barrier too high, and a missed site too low. Searched twice as hard from another seed, 11 barriers under 2.8 eV moved by a mean of 7% (37% at worst). Higher ones are usually too high: 11 moved by a mean of 12% (39% at worst), mostly downwards. The RPA, at r²SCAN's structures, differed from 113 full shells' barriers by a mean of 4%, and VASP's r²SCAN from 14 barriers by 1%. In cells four times as large, 9 barriers at charge +1 moved by a mean of 1.4%, and 3 other saddles weren't found again. Real films have rarer and deeper traps, and other defects, than a few small cells do.", "film_alone": {"atoms_in_a_cell": {"Ga": 42, "O": 63}, "density_g_per_cm3": 5.33, "r²SCAN_permittivity_at_Γ_as_a_median_of_three_cells": {"static": 11.27, "optical": 3.47}, "gap_at_Γ_eV": {"r²SCAN": 2.6, "r²SCAN+rVV10": 2.55, "PBEsol": 1.95, "HSE06": 3.78, "DD-PBE0": 4.93}}, "definitions": "A cell's barrier is the highest top on the lowest chain of hops found that takes the guest from its lowest site to a site at least 10 Å away, and counts from the lowest site. The search, in r²SCAN, pulled the guest from the low sites in many directions, ran elastic bands between some of them, converged the saddles that mattered, and relaxed to both sides of each. The other methods were run only at the first site and r²SCAN's one or two highest tops, so they can miss their own highest. It's that atom's own barrier, with no field and no other defect. The charge is the whole cell's, and the barrier has no correction for its images. The film's strain energy is that of its atoms as they stand, with the guest taken away, over the untouched film. Its lasting change compares the last site with the first, each emptied and relaxed. Two of the film's atoms count as bonded up to 0.33 Å over their covalent radii's sum, unless both are Si, Ge, B or P and they share two or more N, O or C neighbours. A bond is listed as broken or made only if their distance also changes by over 0.5 Å, and a metal's contacts with metals, Si or Ge aren't listed.", "this_charge's_mean_energy_over_the_stablest_at_mid-gap_eV": {"r²SCAN": 0.0, "HSE06": 0.0}, "mean_barrier_eV": {"r²SCAN": 3.25, "r²SCAN+rVV10": 3.25, "PBEsol": 3.09, "HSE06": 3.25, "DD-PBE0": 3.25}, "methods_spread_percent_of_r²SCAN's": 5, "methods_agree_on_the_cells'_order": true, "rates": {"about": "log₁₀ of the rate a second of such a move, from each method's mean barrier, with an assumed prefactor of 10¹³ a second, no field, and the film and the charge unchanged. An error of 0.2 eV is 1.5 powers of ten at 400 °C.", "100 °C": {"r²SCAN": -30.9, "r²SCAN+rVV10": -30.9, "PBEsol": -28.7, "HSE06": -30.9, "DD-PBE0": -30.9, "r²SCAN's_slowest_and_fastest_cells": [-43.6, -18.3]}, "400 °C": {"r²SCAN": -11.3, "r²SCAN+rVV10": -11.3, "PBEsol": -10.1, "HSE06": -11.3, "DD-PBE0": -11.3, "r²SCAN's_slowest_and_fastest_cells": [-18.4, -4.4]}}, "by_cell": {"cell 1": {"search": "6 paths that a learned potential proposed, 1029 pulls and 37 bands met 204 sites and 66 converged saddles, in 35,562 force calls, of which the last 6,193 gained little or nothing.", "barrier_eV": {"r²SCAN": 4.19, "r²SCAN+rVV10": 4.21, "PBEsol": 4.14, "HSE06": 4.08, "DD-PBE0": 4.04, "RPA on r²SCAN's orbitals, at Γ only, with a screening cutoff of 400 eV": 4.22}, "r²SCAN": {"lowest_site": {"film's_bonds_changed": "none", "neighbours_Å": "O 2.64, O 2.69, O 2.75, O 2.86, O 2.87, O 2.95, O 3.17, O 3.21", "guest's_Bader_charge_e": 0.86, "cell's_moment_μB": 0, "film's_strain_energy_eV": 0.4, "atoms_within_3.6_Å_of_the_guest_xyz": "O -2.36 -0.43 -1.10; O 1.60 -2.16 0.19; O 0.69 -1.30 -2.32; O 0.85 2.38 1.34; O 1.94 -0.05 2.12; O 1.10 2.22 -1.60; O -0.80 0.40 3.04; O -2.46 1.35 1.54; Ga 2.31 -1.68 -1.47; Ga -3.22 0.78 -0.10; Ga -0.78 2.21 2.35; Ga 0.65 -0.61 3.29; Ga -2.92 -2.04 -0.45"}, "highest_top": {"distance_from_the_lowest_site_Å": 11.0, "film's_bonds_changed_since_then": {"broken": {"Ga–O": 17}, "made": {"Ga–O": 9}}, "neighbours_Å": "O 2.40, O 2.40, O 2.41, O 2.56, O 2.64, O 2.68, O 2.98", "guest's_Bader_charge_e": 0.8, "cell's_moment_μB": 0, "film's_strain_energy_eV": 3.66, "atoms_within_3.6_Å_of_the_guest_xyz": "O 1.07 1.74 -1.26; O 1.28 0.63 1.93; O 0.28 -2.29 0.72; O -2.18 0.44 -1.27; O 1.40 -0.83 -2.07; O -2.02 -0.43 1.70; Ga -0.83 -1.85 2.07; Ga -1.85 -1.11 -2.03; O -0.56 2.80 0.85; Ga -0.31 2.93 -1.01; Ga -3.14 -0.35 0.22; O -2.47 -1.98 -0.54; Ga 0.78 2.33 2.13; Ga 1.32 0.94 -3.03; Ga 2.03 -2.68 0.85; Ga 2.63 2.29 -0.37"}, "hops": [{"top_eV": 4.0, "neighbours_at_the_top_Å": "O 2.25, O 2.43, O 2.63, O 2.69, O 2.77, Ga 2.80, O 2.92, O 3.06, O 3.16, O 3.29", "next_site_eV": 2.16, "neighbours_there_Å": "O 2.39, O 2.47, O 2.49, O 2.52, O 2.80, O 2.91, O 2.95, O 3.21", "guest_moves_Å": 6.2, "film's_largest_move_Å": 2.3, "lesser_sites_passed": 5}, {"top_eV": 3.41, "neighbours_at_the_top_Å": "O 2.31, O 2.45, O 2.46, O 2.62, O 2.72, O 2.73, O 2.98", "next_site_eV": 2.71, "neighbours_there_Å": "O 2.40, O 2.43, O 2.48, O 2.56, O 2.60, Ga 2.74, O 2.78, O 2.91, O 3.23", "guest_moves_Å": 1.7, "film's_largest_move_Å": 1.4, "lesser_sites_passed": 1}, {"top_eV": 3.01, "neighbours_at_the_top_Å": "O 2.39, O 2.42, O 2.46, O 2.53, O 2.55, O 2.62, O 2.83, O 3.04", "next_site_eV": 2.62, "neighbours_there_Å": "O 2.42, O 2.44, O 2.48, O 2.48, O 2.55, O 2.64, O 3.15, O 3.21", "guest_moves_Å": 0.8, "film's_largest_move_Å": 1.5, "lesser_sites_passed": 5}, {"top_eV": 3.57, "neighbours_at_the_top_Å": "O 2.34, O 2.40, O 2.47, O 2.57, O 2.79, O 2.94, O 3.01", "next_site_eV": 2.34, "neighbours_there_Å": "O 2.38, O 2.44, O 2.55, O 2.57, O 2.81, O 2.84, O 3.07, O 3.08", "guest_moves_Å": 2.2, "film's_largest_move_Å": 1.5}, {"top_eV": 2.86, "neighbours_at_the_top_Å": "O 2.39, O 2.44, O 2.45, O 2.58, O 2.74, Ga 2.86, O 2.90, O 3.01, O 3.27", "next_site_eV": 2.16, "neighbours_there_Å": "O 2.37, O 2.47, O 2.49, O 2.50, O 2.52, O 2.90", "guest_moves_Å": 1.9, "film's_largest_move_Å": 1.6, "lesser_sites_passed": 4}, {"top_eV": 4.19, "neighbours_at_the_top_Å": "O 2.40, O 2.40, O 2.41, O 2.56, O 2.64, O 2.68, O 2.98", "next_site_eV": 3.61, "neighbours_there_Å": "O 2.49, O 2.51, O 2.54, O 2.54, O 2.70, O 2.85, O 3.27", "guest_moves_Å": 5.5, "film's_largest_move_Å": 2.8, "lesser_sites_passed": 4}], "film's_bonds_changed_at_the_end": {"broken": {"Ga–O": 15}, "made": {"Ga–O": 14}}, "lasting_change_in_the_film_eV": 3.44}}, "cell 2": {"search": "4 paths that a learned potential proposed, 632 pulls and 33 bands met 94 sites and 30 converged saddles, in 17,142 force calls, of which the last 3,637 gained little or nothing.", "barrier_eV": {"r²SCAN": 2.32, "r²SCAN+rVV10": 2.29, "PBEsol": 2.04, "HSE06": 2.43, "DD-PBE0": 2.46}, "r²SCAN": {"lowest_site": {"film's_bonds_changed": "none", "neighbours_Å": "O 2.44, O 2.61, O 2.68, O 2.76, O 2.80, O 2.87, O 2.88, Ga 3.03", "guest's_Bader_charge_e": 0.84, "cell's_moment_μB": 0, "film's_strain_energy_eV": 0.5, "atoms_within_3.6_Å_of_the_guest_xyz": "O 2.36 0.58 0.21; O -1.50 1.50 1.53; O -0.29 0.39 -2.64; O 0.23 -2.74 -0.13; O -1.94 -1.48 1.36; O 0.77 -1.62 2.24; O -0.05 2.74 -0.87; Ga -1.64 -2.54 -0.11; Ga -1.04 3.05 0.61; O -2.53 -1.61 -1.38; O 2.05 -1.45 -2.15; Ga -0.83 2.19 -2.37; Ga -2.84 0.14 1.75; Ga -2.12 -0.32 -2.64; O 0.91 2.76 1.81; Ga 2.48 2.27 0.96; Ga -0.44 1.51 3.13; Ga 3.29 -0.73 1.13"}, "highest_top": {"distance_from_the_lowest_site_Å": 6.2, "film's_bonds_changed_since_then": {"broken": {"Ga–O": 7}, "made": {"Ga–O": 9}}, "neighbours_Å": "O 2.34, O 2.35, O 2.48, O 2.49, Ga 2.72, O 2.79, O 2.83", "guest's_Bader_charge_e": 0.8, "cell's_moment_μB": 0, "film's_strain_energy_eV": 1.58, "atoms_within_3.6_Å_of_the_guest_xyz": "O -0.90 0.41 2.12; O -1.99 -1.22 -0.26; O 2.41 -0.43 -0.42; O 1.02 1.98 -1.10; Ga 2.36 1.36 0.02; O 0.60 -2.22 -1.58; O 1.61 1.60 1.69; Ga -1.16 -1.91 -1.79; Ga -2.68 -0.39 1.43; Ga 1.97 -1.10 -2.12; Ga -0.17 2.20 2.33; Ga 0.52 1.78 -2.87; O -0.61 3.32 0.88; O 1.12 0.04 -3.32; O -1.29 1.32 -3.06"}, "hops": [{"top_eV": 2.29, "neighbours_at_the_top_Å": "O 2.33, O 2.37, O 2.37, O 2.57, O 3.19, O 3.23", "next_site_eV": 1.13, "neighbours_there_Å": "O 2.46, O 2.47, O 2.55, O 2.57, O 2.58, O 2.76, Ga 2.81, O 3.01", "guest_moves_Å": 5.0, "film's_largest_move_Å": 0.3, "lesser_sites_passed": 1}, {"top_eV": 2.32, "neighbours_at_the_top_Å": "O 2.34, O 2.35, O 2.48, O 2.49, Ga 2.72, O 2.79, O 2.83", "next_site_eV": 0.93, "neighbours_there_Å": "O 2.60, O 2.69, O 2.70, O 2.76, O 2.77, O 2.81, Ga 2.85, Ga 2.91, O 2.97, O 3.10", "guest_moves_Å": 3.8, "film's_largest_move_Å": 1.3, "lesser_sites_passed": 2}, {"top_eV": 1.58, "neighbours_at_the_top_Å": "O 2.49, O 2.51, O 2.57, O 2.62, O 2.75, O 2.86, O 2.87, O 3.05", "next_site_eV": 1.27, "neighbours_there_Å": "O 2.42, O 2.50, O 2.60, O 2.62, O 2.65, O 2.74, Ga 2.82, O 2.96, O 3.17", "guest_moves_Å": 2.3, "film's_largest_move_Å": 1.2, "lesser_sites_passed": 1}, {"top_eV": 1.53, "neighbours_at_the_top_Å": "O 2.43, O 2.49, O 2.60, O 2.62, O 2.65, O 2.77, Ga 2.83, O 2.94, O 3.13, O 3.20", "next_site_eV": 1.26, "neighbours_there_Å": "O 2.42, O 2.49, O 2.58, O 2.62, O 2.64, O 2.75, Ga 2.83, O 3.00, O 3.17, O 3.20, O 3.29", "guest_moves_Å": 0.0, "film's_largest_move_Å": 1.2}, {"top_eV": 2.01, "neighbours_at_the_top_Å": "O 2.44, O 2.49, O 2.65, O 2.74, O 2.79, O 2.88, O 2.95, O 3.07, O 3.12", "next_site_eV": 0.81, "neighbours_there_Å": "O 2.52, O 2.64, O 2.70, O 2.76, O 2.78, O 2.89, O 3.06", "guest_moves_Å": 1.6, "film's_largest_move_Å": 1.9, "lesser_sites_passed": 2}, {"top_eV": 2.09, "top_is": "a site with next to no barrier beside it", "neighbours_at_the_top_Å": "O 2.48, O 2.54, O 2.60, O 2.70, Ga 2.78, O 2.84, O 2.91, O 3.00, Ga 3.12, O 3.20", "next_site_eV": 2.09, "neighbours_there_Å": "O 2.48, O 2.54, O 2.60, O 2.70, Ga 2.78, O 2.84, O 2.91, O 3.00, Ga 3.12, O 3.20", "guest_moves_Å": 3.5, "film's_largest_move_Å": 0.2}], "film's_bonds_changed_at_the_end": {"broken": {"Ga–O": 7}, "made": {"Ga–O": 9}}, "lasting_change_in_the_film_eV": 0.8}}}, "doubts": ["Some of these results are doubtful; see the notes after them."], "notes_on_the_results": {"doubts": ["In cell 1 the guest leaves the film damaged, so a lower way probably exists, which may be a collective one.", "In cell 2 the guest leaves the film damaged, so a lower way probably exists, which may be a collective one."]}, "run_times": ["further relaxations at one charge, in r²SCAN at the searches' cutoff, in our DFT code, 2 runs (106 atoms): 373 to 592 s each on 8 vCPUs (AMD EPYC).", "a stretch of the search for hops, in r²SCAN at the searches' cutoff, in our DFT code (106 atoms): 3,760 s on 8 vCPUs (AMD EPYC).", "searches for saddles and their ends with a learned potential, and not DFT, 4 runs (106 atoms): 189 to 575 s each on one shared H100.", "saddles from proposed paths, in r²SCAN at the searches' cutoff, in our DFT code, 2 runs (106 atoms): 1,431 to 2,209 s each on 8 vCPUs (AMD EPYC, Intel Xeon).", "a stretch of the search for hops, in r²SCAN at the searches' cutoff, in our DFT code, 8 runs (106 atoms): 1,295 to 8,210 s each on 16 vCPUs (AMD EPYC, AMD EPYC 9755, Intel Xeon, Intel Xeon 6975P-C, Intel Xeon Platinum 8488C).", "a stretch of the search for hops, in r²SCAN at the searches' cutoff, in our DFT code, 2 runs (106 atoms): 390 to 1,781 s each on one H100.", "single points in r²SCAN, with the search for lower states, in our DFT code, 8 runs (105 to 106 atoms): 54 to 705 s each on 8 vCPUs (AMD EPYC, AMD EPYC 9755, Intel Xeon, Intel Xeon Platinum 8375C).", "single points in r²SCAN, then r²SCAN+rVV10, then PBEsol, with the search for lower states, in our DFT code, 6 runs (106 atoms): 68 to 516 s each on 8 vCPUs (AMD EPYC 9755, Intel Xeon, Intel Xeon 6975P-C).", "single points in HSE06, then DD-PBE0, with the search for lower states, in our DFT code (106 atoms): 163 s on 16 vCPUs (AMD EPYC).", "single points in HSE06, then DD-PBE0, with the search for lower states, in our DFT code, 5 runs (106 atoms): 18 to 24 s each on one H100.", "relaxations of the film with the guest taken out, in r²SCAN at the searches' cutoff, in our DFT code, 2 runs (105 atoms): 92 to 520 s each on 4 vCPUs (AMD EPYC, Intel Xeon).", "single point with r²SCAN, then the RPA, in our DFT code, 3 runs (106 atoms): 32 to 35 s each on one H100.", "bands that could complete a lower chain, in r²SCAN at the searches' cutoff, in our DFT code (106 atoms): 30 s on one H100."]}